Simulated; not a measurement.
{"formula": "MnWO3F2", "space_group": "Cmcm", "property": "dielectric response", "method": {"name": "r²SCAN+U (U = 1.7 eV on Mn and 3 eV on W) finite displacements for the vibrations and the Born charges, by forces and Berry phases, and HSE06 perturbation theory for the electronic permittivity, at 0 K, in its magnetic order and averaged over that order's domains", "program": "dft", "known_error": "In our tests of this method on magnetic insulators in which HSE06 gave a value, most of them with a U, the electronic permittivity was typically 5% from the measured one (12 crystals, whose mean errors reached 10%), and the static one typically 7% (15, many measured at room temperature, whose mean errors reached 21%)."}, "notes": ["Perturbation theory here doesn't take r²SCAN with spin, so the electronic permittivity is HSE06's, on the same structure.", "The indices and the reflectance, at normal incidence, hold well below the gap and above the vibrations, and the polarisability is by Clausius and Mossotti's relation. A single permittivity is a mean over directions, and the single index and the reflectance follow from the mean electronic permittivity. The principal indices are listed lowest first, and the birefringence is their spread.", "Tensors have x along a and y in the plane of a and b, and a Born tensor is that of the atom at its site's listed position, with a row for each direction of the field. An element's sites are numbered in the structure's order.", "The listed frequencies are harmonic, at Γ and transverse, with each degenerate set given once. Stability away from Γ wasn't calculated.", "The values leave out spin–orbit coupling.", "The remaining notes are on the crystal's structure and ground state.", "In our tests on oxides of divalent Mn or Ni, the gap in r²SCAN with a U was mostly too narrow, by up to 1.8 eV.", "r²SCAN+U can choose the wrong magnetic order, or give one to a crystal that really has none."], "structure": {"cell": {"a": 3.668, "b": 10.369, "c": 9.787}, "sites": [["Mn", "4a", 0, 0, 0], ["W", "4c", 0, 0.2737, 0.25], ["O", "4c", 0, 0.8194, 0.25], ["O", "8f", 0, 0.1667, 0.112], ["F", "8f", 0, 0.4331, 0.111]], "relaxed_in": "r²SCAN+U (U = 1.7 eV on Mn and 3 eV on W)", "starting_structure": "a calculated one from the Open Quantum Materials Database"}, "values": {"static_permittivity": 14.1, "electronic_permittivity": 3.32, "ionic_permittivity": 10.8, "refractive_index": 1.82, "principal_refractive_indices": [1.738, 1.801, 1.923], "birefringence": 0.186, "reflectance_below_the_gap": 0.085, "electronic_polarisability_Å3_per_formula_unit": 9.69, "static_permittivity_tensor": [[20.0, 0, 0], [0, 8.59, 0], [0, 0, 13.8]], "electronic_permittivity_tensor": [[3.7, 0, 0], [0, 3.02, 0], [0, 0, 3.25]], "born_charges_e": [{"site": "Mn", "mean": 2.69, "tensor": [[2.53, 0, 0], [0, 2.83, -0.27], [0, 0.63, 2.73]]}, {"site": "W", "mean": 6.29, "tensor": [[8.63, 0, 0], [0, 4.67, 0], [0, 0, 5.57]]}, {"site": "O1", "mean": -2.75, "tensor": [[-6.4, 0, 0], [0, -1.05, 0], [0, 0, -0.82]]}, {"site": "O2", "mean": -1.65, "tensor": [[-0.97, 0, 0], [0, -1.67, -0.95], [0, -1.43, -2.32]]}, {"site": "F", "mean": -1.46, "tensor": [[-1.41, 0, 0], [0, -1.55, 0.85], [0, 0.67, -1.41]]}], "infrared_active_frequencies_cm-1": [86, 104, 131, 155, 184, 216, 225, 262, 276, 300, 301, 366, 372, 389, 422, 657, 887, 986], "permittivity_that_each_adds": [0.22, 0.02, 1.49, 0.67, 1.28, 4.48, 0.05, 0.22, 0.59, 0.05, 0.05, 0.39, 0.08, 0.02, 0.0, 0.89, 0.23, 0.07], "other_optical_frequencies_cm-1": [54, 60, 97, 107, 140, 214, 228, 229, 236, 236, 274, 278, 284, 335, 372, 389, 443, 448, 658, 963, 968], "highest_polar_longitudinal_frequency_cm-1": 1026}, "ground_state": {"method": "r²SCAN+U", "program": "dft", "energy_above_hull_meV_per_atom": 0, "magnetic_order": "antiferromagnetic"}, "notes_on_the_results": {"notes": ["Of the 10.8 that the ions add to the mean permittivity, 4.48 comes from the vibration at 216 cm⁻¹ (kinetic energy 38% O, 36% F and 18% W), 1.49 from that at 131 cm⁻¹ (82% Mn and 12% O) and 1.28 from that at 184 cm⁻¹ (63% F, 16% Mn and 14% O). The lowest vibration that adds 0.1 or more is at 86 cm⁻¹ (57% O, 32% F and 11% Mn), and adds 0.22. The polar vibrations' mean frequency, weighted by what each adds and taken over inverse squares, is 190 cm⁻¹.", "The lowest optical vibration's kinetic energy is 39% W, 39% O and 22% F, and the highest one's 94% O.", "The structure's symmetry forbids piezoelectricity.", "For comparison, the crystal was relaxed again and calculated wholly in PBEsol, with a U of 3.9 eV on Mn and 6.2 eV on W. Its volume there is 0.7% larger. Its gap on the k-mesh is then 3.06 eV. That gives a mean electronic permittivity of 3.63 and a static one of 15.2, with the lowest vibration at 54 cm⁻¹. That relaxation, and any run in PBEsol with phonons or Berry phases, count in this record's times, but not in its values.", "The remaining notes are on the crystal's structure and ground state.", "The crystal's relaxation began in space group P2_1/m with 14 atoms in the primitive cell, and ended within 0.03 Å of the higher symmetry of space group Cmcm."]}, "run_times": {"this_property": ["r²SCAN+U finite-difference Γ-point phonons with their ground state (28 atoms, 40 k-points, spin-polarised): 21 min on 16 vCPUs (Intel Xeon).", "r²SCAN+U single point with Berry-phase polarisation, 24 runs (28 atoms, 72 k-points, spin-polarised): 34 s to 2.1 min each on 16 vCPUs, summing to 25 min.", "HSE06 single point (28 atoms, 12 k-points, spin-polarised): 35 s on 16 vCPUs (AMD EPYC).", "HSE06 DFPT permittivity and Born charges with their ground state (28 atoms, 12 k-points, further k-points of its own for the field's response, spin-polarised): 14 min on 32 vCPUs (Intel Xeon).", "PBEsol+U single point (28 atoms, 36 k-points, spin-polarised): 29 s on 4 vCPUs (AMD EPYC).", "PBEsol+U single point (28 atoms, 96 k-points, spin-polarised): 24 s on 16 vCPUs (AMD EPYC).", "PBEsol+U relaxation (28 atoms, 36 k-points, spin-polarised, 7 steps): 20 s on 16 vCPUs (AMD EPYC).", "PBEsol+U single point with band energies, 3 runs (28 atoms, 96 k-points, spin-polarised): from 18 s (bands at 16 k-points) to 30 s (bands at 78 k-points) on 16 vCPUs (AMD EPYC), summing to 74 s.", "PBEsol+U DFPT Γ-point phonons, permittivity and Born charges with their ground state (28 atoms, 36 k-points, further k-points of its own for the field's response, spin-polarised): 6.2 min on 16 vCPUs (Intel Xeon).", "Together these used 22 vCPU-hours."]}}